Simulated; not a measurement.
{"formula": "HfZr2Pd4As4", "space_group": "Pm", "property": "band gap", "method": {"name": "HSE06, without phonons or spin–orbit coupling, but for the values that name the coupling", "program": "dft", "known_error": "In our tests HSE06 closed several narrow gaps, of up to 0.3 eV, and an optical one of 0.75 eV. A zero can also be false where the real crystal has a lower symmetry."}, "structure": {"cell": {"a": 6.624, "b": 3.918, "c": 7.692, "beta": 90.29}, "sites": [["Hf", "1a", 0, 0, 0], ["Zr", "1a", 0.4944, 0, 0.1327], ["Zr", "1b", 0.9215, 0.5, 0.6223], ["Pd", "1a", 0.0881, 0, 0.3727], ["Pd", "1a", 0.6015, 0, 0.7507], ["Pd", "1b", 0.3051, 0.5, 0.8722], ["Pd", "1b", 0.8208, 0.5, 0.2507], ["As", "1a", 0.2048, 0, 0.6858], ["As", "1a", 0.6832, 0, 0.4371], ["As", "1b", 0.2207, 0.5, 0.1952], ["As", "1b", 0.7124, 0.5, 0.9374]], "relaxed_in": "r²SCAN", "starting_structure": "a calculated one from the Open Quantum Materials Database"}, "values": {"band_gap_eV": 0.0, "band_gap_with_spin_orbit_eV": 0.0}, "ground_state": {"method": "r²SCAN", "program": "dft", "energy_above_hull_meV_per_atom": 0, "band_gap_eV": 0.0, "band_gap_with_spin_orbit_eV": 0.0, "magnetic_order": "none"}, "notes_on_the_results": {"notes": ["The valence and conduction bands overlap, by at least 0.47 eV.", "When HSE06 is made self-consistent with spin–orbit coupling, any gap is still under 0.05 eV."]}, "run_times": {"this_property": ["HSE06 single point with band energies (11 atoms, 72 k-points, bands at 14 k-points): 5.2 min on 16 vCPUs (AMD EPYC).", "HSE06+SOC single point with band energies (11 atoms, 72 k-points, bands at 2 k-points): 9.9 min on 32 vCPUs (AMD EPYC).", "Together these used 6.7 vCPU-hours."]}}